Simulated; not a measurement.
{"formula": "MgAl2O4", "space_group": "Fd-3m", "property": "the volume at which its energy is least, and the bulk modulus", "method": {"name": "AFQMC on the volume, starting from the crystal as relaxed in r²SCAN", "program": "Our DFT code; VASP 6.6.1", "by_quantity": ["bulk modulus: AFQMC, under hydrostatic pressure; in a supercell of 14 atoms, carried to the infinite crystal by the RPA", "volume: AFQMC; in a supercell of 14 atoms, carried to the infinite crystal by the RPA"], "in_general": "Auxiliary-field quantum Monte Carlo (AFQMC), without a constraint, in a supercell of up to 168 electrons, carried to the infinite crystal by Hartree–Fock and the random-phase approximation (RPA). It takes three volumes, without vibrations. For twelve simple crystals its volumes lay 0.9% above the measurements in Goldzak et al. (2022) on average, and r²SCAN's 1.2%. Its bulk moduli missed by 2% (at most 8%), and r²SCAN's by 3%. Our DFT code does the random walk, with harder atomic datasets than a ground state's, at their own cutoff. VASP gives Hartree–Fock and the RPA. Our own scripts choose the supercells, extrapolate in the basis and the k-mesh, and add the parts.", "caveats": ["Our DFT code calculated the energy by auxiliary-field quantum Monte Carlo (AFQMC) at 8.54, 9.43 and 10.43 Å³ per atom, in a supercell of 14 atoms at one k-point, with a basis made from PBEsol's orbitals. VASP carried it to the infinite crystal by the random-phase approximation (RPA) on Hartree–Fock orbitals. At each volume, r²SCAN relaxed the atoms.", "The errors are judged from the walk's noise, and from our tests on other crystals against measurements and in larger supercells.", "Correlation in the outer cores of Al and As is left out here, and in tests with the RPA that omission enlarged three compounds' volumes by 0.7 to 2.5%."]}, "notes": ["Our DFT code calculated the energy by auxiliary-field quantum Monte Carlo (AFQMC) at 8.54, 9.43 and 10.43 Å³ per atom, in a supercell of 14 atoms at one k-point, with a basis made from PBEsol's orbitals. VASP carried it to the infinite crystal by the random-phase approximation (RPA) on Hartree–Fock orbitals. At each volume, r²SCAN relaxed the atoms.", "The errors are judged from the walk's noise, and from our tests on other crystals against measurements and in larger supercells. The curve's shape is r²SCAN's: the volume takes only its slope from AFQMC, and the bulk modulus its curvature too."], "structure": {"origin_choice": 2, "cell": {"a": 8.084}, "sites": [["Mg", "8a", 0.125, 0.125, 0.125], ["Al", "16d", 0.5, 0.5, 0.5], ["O", "32e", 0.2636, 0.2636, 0.2636]], "relaxed_in": "r²SCAN", "starting_structure": "a measured one from the Crystallography Open Database"}, "values": {"volume_by_AFQMC_in_Å³_per_atom": 9.51, "correction_by_AFQMC_to_the_volume_in_%": 0.8, "bulk_modulus_by_AFQMC_in_GPa": 207}, "notes_on_the_results": {"notes": ["Volume by AFQMC: 9.51 ± 0.10 Å³ per atom, with the atoms at rest, which is 0.8% larger than r²SCAN's 9.43. That makes a = 8.105 ± 0.029 Å. The difference is no more than the error, so it doesn't settle which volume is the larger.", "Bulk modulus by AFQMC: 207 ± 14 GPa, at that volume. On the same path r²SCAN gives 200 GPa, at its own volume.", "From the smallest volume to the largest, AFQMC's energy changes by −26 meV per atom, and r²SCAN's by −8. Of AFQMC's, Hartree–Fock gives 40, the RPA's correlation −12 and the walk −55.", "Found in the same way, and set against r²SCAN's, the volume with Hartree–Fock alone is about 2% smaller, and with the RPA on Hartree–Fock orbitals it is about 2% smaller."], "on_the_method": {"uncertainty_of_the_calculation": {"bulk modulus": "14 GPa", "volume": "0.1 Å³ per atom"}}}, "run_times": {"this_calculation": ["Our DFT code, PBEsol ground state (14 atoms, 3×3×3 k-mesh): 2 s on 4 vCPUs (Intel Xeon).", "Our DFT code, r²SCAN relaxation in a fixed cell, 2 runs (14 atoms, 7×7×7 k-mesh): 7 s (1 step) and 12 s (3 steps) on 4 vCPUs (Intel Xeon).", "Our DFT code, r²SCAN relaxation in a fixed cell (14 atoms, 7×7×7 k-mesh, 3 steps): 5 s on 16 vCPUs (Intel Xeon).", "Our DFT code, free-projection AFQMC energy with its PBEsol orbitals, 3 runs (14 atoms, 1 k-point, 64 correlated electrons, 208 orbitals): from 6.8 min to 8.0 min (both of those: statistical error of 0.6 meV per atom) on 32 vCPUs (Intel Xeon), summing to 22 min."]}}